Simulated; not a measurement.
{"formula": "CaF2", "space_group": "P6_3/mmc", "property": "point defect", "of": {"defect": "F vacancy", "site_is_one_of": [["F", "2a", 0, 0, 0], ["F", "2d", "1/3", "2/3", 0.75]]}, "method": {"name": "r²SCAN supercell at one k-point, searched from several starting structures in PBEsol, corrected for its size, and set against HSE06's band edges", "program": "VASP 6.6.1, with our DFT code for the band edges and the permittivity, and pydefect 0.10.1 for the correction", "known_error": "Seven anion vacancies' levels were 0.6 eV from measured ones on average; formation energies were 0.5 eV off for Schottky and Frenkel pairs, nearly all in halides, and a like calculation of neutral oxygen vacancies was 0.8 eV off."}, "notes": ["The remaining notes are on the crystal's structure and ground state.", "The gap of a halide in r²SCAN is typically 25 to 35% too narrow, by our tests."], "caution": "Some of these results are doubtful; see the notes after them.", "values": {"stable_charges": null, "transition_levels": null, "formation_energy_with_fermi_level_at_valence_band_top_eV": null, "formation_energy_with_fermi_level_in_mid_gap_eV": null}, "structure": {"cell": {"a": 3.861, "c": 5.579}, "sites": [["Ca", "2c", "1/3", "2/3", 0.25], ["F", "2a", 0, 0, 0], ["F", "2d", "1/3", "2/3", 0.75]], "relaxed_in": "r²SCAN", "starting_structure": "a calculated one from the Materials Cloud three-dimensional crystals database, as copied in the data set Massive Atomic Diversity"}, "ground_state": {"method": "r²SCAN", "program": "our DFT code", "energy_above_hull_meV_per_atom": 191, "magnetic_order": "none"}, "notes_on_the_results": {"notes": ["By its imaginary polar vibration the perfect crystal would distort at 0 K, and these numbers are for the undistorted form.", "Charges from +1 to −1 were calculated, in a supercell of 72 atoms whose images lie 9.5 Å apart. There, at one mean-value k-point, away from Γ, VASP relaxed four defect structures with PBEsol, and then, with r²SCAN, the best at each charge that the defect held. A relaxation stops, often at its first step in the second functional, once it is predicted to gain under 4 meV more in the first or 8 meV in the second, and that gain is counted. One that runs out of steps may have up to 50 meV left. The size correction (after Kumagai and Oba) uses a static permittivity taken as 14 to over 200 by axis. In our DFT code's perturbation theory with r²SCAN a polar vibration is imaginary, at 127i cm⁻¹, so the crystal has no static permittivity of its own, and that vibration is taken as real and very soft.", "The band edges are HSE06's, by our DFT code, 8.3 eV apart. Aligned by the mean electrostatic potential, HSE06's valence-band top lies 1.03 eV below r²SCAN's, and its conduction-band bottom 0.35 eV above r²SCAN's, whose gap is 6.94 eV with the supercell's settings. Unless it is said below, a deep level stays put while those edges move, so its depth changes by that edge's shift.", "The defect's levels aren't settled, since at a charge of +1 and −1 the whole cell rearranged. Started from the same rearrangement, the perfect supercell falls by 8.34 eV in PBEsol, so at the search's rough settings the crystal itself isn't stable.", "These further numbers aren't settled. States at a charge of +1 and −1 aren't counted, since the whole cell rearranged. If they are counted, then by r²SCAN's own states, at +1 and −1, (+1/−1) lies 1.00 eV below the conduction-band bottom. A rearranged cell's energy may include the 8.34 eV that the perfect supercell gains too. The formation energy in mid-gap is then −10.19 eV, under the conditions of growth that favour the defect most.", "The remaining notes are on the crystal's structure and ground state.", "The crystal lies 191 meV per atom above another structure of this formula, a measured one (COD 2300449) in space group Fm-3m."]}, "run_times": {"this_property": ["Our DFT code, r²SCAN single point (6 atoms, 144 k-points): 5 s on 4 vCPUs (AMD EPYC).", "Our DFT code, HSE06 single point with band energies (6 atoms, 100 k-points, bands at 2 k-points): 10 s on 16 vCPUs (AMD EPYC).", "Our DFT code, r²SCAN single point with band energies (6 atoms, 384 k-points, bands at 4 k-points): 6 s on 4 vCPUs (AMD EPYC).", "Our DFT code, r²SCAN DFPT Γ-point phonons, permittivity and Born charges with their ground state (6 atoms, 144 k-points, further k-points of its own for the field's response): 19 s on 4 vCPUs (AMD EPYC).", "pydefect, finite-size charge corrections, 5 runs: 3 to 5 s each on 4 vCPUs, summing to 19 s.", "Its runs, timed or not, include those on the perfect crystal, and any on an element, but not those behind its hull of competing phases."]}}